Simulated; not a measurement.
{"material": "amorphous Si₅₆Al₁₇Ge₁₆Zr₁₁ oxide", "nominal_atomic_percent": {"Al": 5.83, "Ge": 5.49, "O": 65.69, "Si": 19.21, "Zr": 3.77}, "how_its_cells_were_made": "The learned potential PET-MAD-S 1.6 cooled 6 melts of about 100 atoms (starting temperature 3600 to 4300 K) at 79 to 94 K/ps, with its pressure corrected to DFT's, to 45% of their starting temperature, and then to 300 K in a few ps. VASP, in r²SCAN+rVV10 without spin, then relaxed each glass's atoms and volume at 0 K. Springs kept the hot anions from pairing. So fast a quench leaves more disorder than a real glass has, and the composition may really crystallise or unmix.", "cell": "Number 1 of 6. One cell's values scatter about the glass's.", "atoms_in_the_cell": {"Al": 6, "Ge": 5, "O": 65, "Si": 19, "Zr": 4}, "structure": {"method": "A learned potential's quench, last relaxed in r²SCAN+rVV10 by our DFT code.", "cubic_cell_side_angstrom": 11.021, "positions_angstrom": {"Al": [[8.55, 7.53, 1.35], [3.23, 3.06, 4.51], [0.81, 4.07, 6.5], [3.29, 8.51, 6.25], [8.39, 2.85, 4.32], [5.23, 1.57, 6.77]], "Ge": [[6.26, 7.18, 3.5], [2.7, 2.26, 1.7], [4.81, 4.72, 2.18], [7.97, 2.64, 7.55], [7.5, 5.64, 6.75]], "O": [[3.36, 10.32, 9.45], [4.73, 9.49, 7.0], [1.23, 5.47, 7.65], [6.73, 2.52, 4.02], [4.37, 1.71, 4.97], [10.65, 4.31, 10.6], [7.92, 5.13, 5.1], [3.22, 7.07, 7.15], [3.09, 8.12, 4.59], [8.07, 4.37, 7.84], [3.09, 6.07, 9.57], [9.32, 9.7, 9.54], [3.7, 5.18, 0.92], [3.16, 8.37, 1.93], [7.92, 10.16, 4.42], [9.56, 4.01, 3.7], [0.84, 8.07, 3.01], [6.27, 4.13, 1.45], [6.66, 1.46, 8.15], [3.67, 4.5, 7.57], [10.05, 2.41, 1.22], [8.63, 2.14, 5.99], [4.83, 7.4, 0.13], [0.17, 0.34, 2.36], [5.79, 5.83, 6.79], [3.88, 3.26, 2.66], [2.32, 9.77, 7.0], [4.79, 10.0, 0.56], [8.47, 7.06, 6.96], [5.56, 5.08, 10.1], [2.24, 10.27, 3.5], [0.3, 2.82, 7.53], [0.37, 1.84, 10.02], [8.61, 0.21, 1.49], [3.88, 0.97, 7.59], [6.23, 0.42, 5.77], [8.09, 5.11, 10.77], [5.82, 0.28, 3.03], [6.95, 9.1, 8.52], [7.02, 2.78, 10.36], [10.82, 8.62, 7.64], [1.55, 3.24, 0.92], [4.93, 6.08, 3.24], [7.66, 8.66, 0.26], [9.91, 6.76, 4.11], [5.76, 8.59, 2.41], [9.87, 6.58, 0.83], [7.2, 0.02, 10.3], [8.78, 10.2, 6.96], [2.97, 0.85, 0.73], [1.78, 3.6, 5.22], [7.54, 6.64, 2.49], [2.15, 1.79, 3.31], [9.87, 6.33, 9.27], [4.96, 1.28, 10.22], [10.87, 0.24, 7.96], [9.23, 1.42, 3.62], [6.39, 7.96, 5.05], [10.42, 5.13, 5.99], [9.11, 2.01, 8.73], [9.23, 8.72, 2.49], [0.47, 0.72, 5.0], [5.84, 3.22, 6.78], [4.31, 4.36, 5.0], [10.41, 9.31, 4.76]], "Si": [[10.71, 1.77, 8.53], [6.73, 4.28, 10.91], [9.78, 1.1, 2.11], [5.81, 1.23, 4.32], [1.22, 0.47, 3.62], [9.98, 9.91, 8.09], [3.51, 10.46, 7.81], [6.51, 1.36, 9.81], [4.88, 4.5, 6.47], [2.32, 8.67, 3.3], [3.98, 0.09, 10.72], [9.51, 5.3, 4.62], [2.81, 5.81, 7.99], [4.28, 5.96, 10.63], [7.73, 9.54, 9.89], [10.36, 8.23, 3.58], [9.64, 5.56, 10.66], [0.13, 2.93, 0.17], [4.59, 8.56, 1.24]], "Zr": [[10.43, 6.72, 7.52], [6.79, 9.41, 6.46], [9.62, 0.06, 5.26], [7.37, 10.12, 2.54]]}}, "density": {"method": "The volume that VASP's r²SCAN+rVV10 gave after the learned potential's quench.", "known_error": "It was 4% from the measured density (root mean square) in 45 oxide glasses and dense films.", "g_per_cm3": 3.06}, "thermal_conductivity": {"method": "Calculated by the harmonic theory of Allen and Feldman, in r²SCAN+rVV10 without spin, by our plane-wave PAW DFT code. That relaxed the cell's atoms again at its volume, to 0.003 eV/Å, and found its force constants by perturbation theory, at 500 eV and Γ. They were interpolated to 4×4×4 wavevectors, with the long-ranged forces of the Born charges. A mode's diffusivity sums its couplings to the others by the heat flux, and we gave that sum's delta function a Gaussian's standard deviation of 1.4 meV, which is four spacings of the lower half of the modes. The modes have Bose–Einstein statistics, and the structure is frozen at every temperature. Anharmonicity, the long free paths of sound waves, any electrons' heat and a film's interfaces are left out.", "known_error": "It usually reads low, and it failed its check on films. For about 55 bulk oxide glasses at room temperature, it gave a median 0.8 of the measured value, and 0.65 to 1.1 for eight in ten. About a quarter of those were measured as diffusivities, which we multiplied by our own heat capacities. For 19 oxide and nitride films the median was 0.8 too, but that range was 0.5 to 1.6, and it predicted the changes between one laboratory's films no better than assuming none. In–Zn and In–Ga–Zn oxides read 0.45 to 0.75, and no oxide of Hf or Zr could be checked. Other temperatures are nearly unchecked, and the cold values can be much lower still, as Si₃N₄'s was at 100 K.", "cautions": ["Some of these results are doubtful; see the notes after them."], "at_300_k_w_per_m_k": 0.827, "along_x_y_and_z_at_300_k_w_per_m_k": [0.724, 0.935, 0.821], "by_temperature_w_per_m_k": {"100 K": 0.435, "150 K": 0.59, "200 K": 0.695, "250 K": 0.77, "300 K": 0.827, "400 K": 0.904, "500 K": 0.952, "600 K": 0.984}, "notes_on_the_results": {"cautions": ["In this cell, some interpolated modes away from Γ are imaginary, and are left out."]}}, "dielectric_response": {"method": "Perturbation theory in r²SCAN+rVV10 by our DFT code, on a shifted 2×2×2 mesh, with the ions' part from the harmonic modes at Γ. One soft mode can dominate that part in a cell.", "known_error": "These weren't themselves checked against measurements. In 356 oxide cells both constants were a median 2% above those of a method in VASP, whose static constant erred by about 25% against measured oxides. That one was 1.6 to 1.8 times too high for five of nine films with much La or Zr, and only 0.4 to 0.6 of the four highest measured constants, those of Nb₂O₅, SrTa₂O₆, LaLuO₃ and a bismuth borate.", "electronic_dielectric_constant": 2.63, "static_dielectric_constant": 8.21, "mean_born_charges_e": {"Al": 2.71, "Ge": 3.3, "O": -1.75, "Si": 3.32, "Zr": 4.41}}, "run_times": ["r²SCAN+rVV10 relaxation, perturbation theory with a field and Allen–Feldman sums in our DFT code (99 atoms): 400 s on 16 vCPUs (AMD EPYC)."]}